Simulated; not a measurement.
{"formula": "Bi2Ge3Te6", "space_group": "R-3m", "property": "quasiparticle band gap", "method": {"name": "G₀W₀ from r²SCAN, without phonons or spin–orbit coupling", "program": "dft", "known_error": "In our tests on nine simple compounds of Tl, Pb or Bi, G₀W₀ from r²SCAN was 0.7 eV too wide on average without spin–orbit coupling."}, "notes": ["Spin–orbit coupling on Bi and Te can narrow the gap by tenths of an eV or more where their p or d states form a band edge, above all a degenerate one.", "The DFT code gives the quasiparticle levels, and our own scripts extrapolate them in plane waves and k-points and interpolate them onto a denser mesh of k-points.", "Coordinates of k are in the reciprocal axes of the conventional cell.", "The remaining notes are on the crystal's structure and ground state.", "The ground state's two gaps alone don't show whether spin–orbit coupling has inverted the bands."], "caution": "Some of these results are doubtful; see the notes after them.", "values": {"band_gap_eV": 0.92, "gap_type": "direct, or nearly so", "valence_top_at": "zone-boundary point k = (0, 0, 1.5)", "conduction_bottom_at": "zone-boundary point k = (0, 0, 1.5)", "least_direct_gap_eV": 0.92, "numerical_error_eV": 0.06, "quasiparticle_weight_at_valence_top": 0.76, "quasiparticle_weight_at_conduction_bottom": 0.77, "gap_between_the_same_states_in_r²SCAN_eV": 0.66, "gap_between_the_same_states_with_bare_exchange_eV": 3.9, "band_gap_with_spin_orbit_eV": null}, "measured": ["Measured: band gap 0.24 eV (0 K, intrinsic conductivity against temperature).", "Measured: band gap 0.24 eV (0 K)."], "structure": {"cell": {"a": 4.282, "c": 62.696}, "sites": [["Bi", "6c", 0, 0, 0.4475], ["Ge", "3a", 0, 0, 0], ["Ge", "6c", 0, 0, 0.2795], ["Te", "6c", 0, 0, 0.0803], ["Te", "6c", 0, 0, 0.191], ["Te", "6c", 0, 0, 0.3602]], "relaxed_in": "r²SCAN+rVV10", "starting_structure": "a guess, made by putting other elements into another crystal's structure, and relaxing or resizing it with learned potentials"}, "ground_state": {"method": "r²SCAN+rVV10", "program": "dft", "energy_above_hull_meV_per_atom": 43, "band_gap_eV": 0.66, "band_gap_with_spin_orbit_eV": 0.06, "magnetic_order": "none"}, "notes_on_the_results": {"notes": ["G₀W₀ starts from r²SCAN without rVV10, whose gap on this structure is 0.66 eV.", "Other k-points, in another valley or along a flat band, lie so near an edge in energy that whether the gap is direct is too close to tell. Taken at face value, the valence band is 0.04 eV lower at a point near k = (0, 0.33, 0.67) than at the zone-boundary point k = (0, 0, 1.5).", "On 49 k-points, with the screening and the empty bands cut off at 100 eV, G₀W₀'s gap is an unconverged 0.82 eV. Extrapolating the mesh, from 25 and 49 points, changes that by 0.00 eV. Extrapolating the basis, by runs with harder PAW files and cutoffs of up to 260 eV on a coarser mesh, and by a remainder that is fitted to higher cutoffs in small cells, changes it by +0.10 eV. An edge lies between the mesh's points, where the correction is interpolated. The numerical error is about ±0.06 eV, mostly from the basis.", "The gap with spin–orbit coupling isn't given as a value. The coupling leaves r²SCAN with a least direct gap of 0.06 eV, too narrow to rule out an inversion of the bands. Adding its shifts all the same would leave 0.32 eV, which may be far out. If the bands are inverted, the shifts go to the wrong states, and that figure is too wide by about twice r²SCAN's inverted gap."]}, "run_times": {"this_property": ["G₀W₀@r²SCAN quasiparticle energies with their ground state, 3 runs (11 atoms): from 20 s (25 k-points, 837 bands, 100 eV screening cutoff) to 1.8 min (4 k-points, 3,251 bands, 260 eV screening cutoff) on 16 vCPUs (AMD EPYC), summing to 2.8 min.", "G₀W₀@r²SCAN quasiparticle energies with their ground state, 3 runs (11 atoms, 4 k-points): from 24 s (837 bands, 100 eV screening cutoff) to 1.8 min (1,689 bands, 165 eV screening cutoff) on 4 vCPUs (AMD EPYC), summing to 3.0 min.", "r²SCAN+rVV10 single point with band energies (11 atoms, 100 k-points, bands at 11 k-points): 13 s on 4 vCPUs (AMD EPYC).", "r²SCAN single point, 2 runs (11 atoms): 11 s (49 k-points) and 14 s (169 k-points) on 4 vCPUs (AMD EPYC).", "r²SCAN single point with band energies (11 atoms, 100 k-points, bands at 49 k-points): 7 s on 16 vCPUs (AMD EPYC).", "r²SCAN single point with band energies (11 atoms, 100 k-points, bands at 28 k-points): 21 s on 4 vCPUs (AMD EPYC).", "r²SCAN+SOC single point with band energies, 2 runs (11 atoms, 49 k-points): 12 s (bands at 9 k-points) and 24 s (with a search for the band edges over many further k-points) on 16 vCPUs (AMD EPYC).", "r²SCAN single point with band energies (11 atoms, 49 k-points, bands at 9 k-points): 13 s on 4 vCPUs (AMD EPYC).", "Together these used 73 vCPU-minutes."]}}